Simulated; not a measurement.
{"formula": "Rb3TlRu2O8", "space_group": "P-3m1", "property": "relaxed structure and formation energy", "method": {"name": "r²SCAN", "program": "our DFT code", "known_error": "On oxides and halides in our tests, it missed measured formation enthalpies by 0.07 eV per atom and volumes by 1% on average. Its competing phases and elements may have used any of our builds. Put on one zero, their energies agreed within 0.13 meV per atom in nine of ten, but about one magnetic run in fifty ended in another state."}, "notes": ["A learned potential took the relaxation's first steps, and DFT finished it. No distortion of lower symmetry was looked for, except any that an order of spins or orbitals brings, so the crystal may be unstable against one.", "The values with spin–orbit coupling rest on a further run, with no atom moved and the spins started along c. All the others leave it out. In our tests on six compounds, our DFT code and VASP differed by 0.01 eV per atom on average in the coupling's effect on the formation energy.", "The hull is built from a list of measured and predicted phases of these elements, in the same method. Most of those were relaxed by a learned potential and then loosely by DFT, which in a few left the potential's cell as it was.", "In our tests the cohesive energies of 22 transition metals missed by 0.4 eV per atom on average, and a compound carries its elements' errors in proportion.", "Without spin–orbit coupling, which lowers free atoms of Tl, Pb, Bi and Po, the cohesive energy is too high.", "A label such as Rb1 counts that element's sites, in the structure's order.", "The formation energy is relative to bcc Rb, hcp Tl, hcp Ru and O₂ molecules.", "Our list of phases has no other structure of this formula, so none was compared.", "With spin–orbit coupling a gap in r²SCAN is usually too narrow, so it needn't be nearer the real one than the gap without.", "The magnetic orders were compared without spin–orbit coupling, which is strong on Ru, and can change which is lowest.", "r²SCAN can choose the wrong magnetic order, or give one to a crystal that really has none."], "caution": "Some of these results are doubtful; see the notes after them.", "structure": {"cell": {"a": 6.266, "c": 8.179}, "sites": [["Rb", "1a", 0, 0, 0], ["Rb", "2d", "1/3", "2/3", 0.3451], ["Tl", "1b", 0, 0, 0.5], ["Ru", "2d", "1/3", "2/3", 0.8016], ["O", "2d", "1/3", "2/3", 0.0147], ["O", "6i", 0.1821, 0.8179, 0.7159]], "relaxed_in": "r²SCAN", "before_relaxation": {"source": "a calculated one from the Alexandria database", "space_group": "P-3m1", "cell": {"a": 6.419, "c": 8.341}, "sites": [["Rb", "1a", 0, 0, 0], ["Rb", "2d", "1/3", "2/3", 0.3353], ["Tl", "1b", 0, 0, 0.5], ["Ru", "2d", "1/3", "2/3", 0.7958], ["O", "2d", "1/3", "2/3", 0.008], ["O", "6i", 0.1826, 0.8174, 0.7132]]}}, "values": {"formation_energy_eV_per_atom": -1.321, "energy_above_hull_meV_per_atom": 30, "cohesive_energy_eV_per_atom": 4.15, "band_gap_eV": 1.2, "gap_is_direct": true, "least_direct_gap_eV": 1.2, "density_g_per_cm3": 4.72, "volume_Å3_per_atom": 19.86, "magnetic_order": "antiferromagnetic", "kind_of_order_is_decided_in_this_method": true, "net_moment_μB_per_formula_unit": 0.0, "formation_energy_with_spin_orbit_eV_per_atom": -1.309, "band_gap_with_spin_orbit_eV": 1.07, "dimensions_of_bonding": 3, "is_polar": false, "nearest_neighbours_Å": {"Ru–O": 1.74, "Tl–O": 2.65, "Rb–O": 2.7}, "neighbours": {"Rb1": "12 O (6 at 3.05 and 6 at 3.62 Å)", "Rb2": "10 O (1 at 2.70, 6 at 3.18 and 3 at 3.45 Å)", "Tl": "6 O at 2.65 Å [TlO₆ octahedron, angles 80 to 100°]", "Ru": "4 O (1 at 1.74 and 3 at 1.78 Å) [RuO₄ tetrahedron, angles 106 to 113°]", "O1": "1 Ru at 1.74 Å and 4 Rb (1 at 2.70 and 3 at 3.62 Å)", "O2": "1 Ru at 1.78 Å, 1 Tl at 2.65 Å (Ru–O–Tl 161°) and 4 Rb (1 at 3.05, 2 at 3.18 and 1 at 3.45 Å)"}, "shortest_distances_of_other_pairs_Å": {"Rb–Ru": 3.73, "Rb–Tl": 3.83}, "lowest_mixture_of_other_formulas": [{"formula": "Rb2RuO4", "space_group": "Pnma", "share_of_atoms": 0.75, "formation_energy_eV_per_atom": -1.476, "structure_is_from": "the Materials Project"}, {"formula": "Tl3Ru3O10", "space_group": "I4_1/amd", "share_of_atoms": 0.191, "formation_energy_eV_per_atom": -1.059, "structure_is_by_analogy": true}, {"formula": "Tl4O3", "space_group": "P2_1/m", "share_of_atoms": 0.042, "formation_energy_eV_per_atom": -0.727, "structure_is_from": "the Materials Project"}, {"formula": "Tl2O", "space_group": "R-3m", "share_of_atoms": 0.018, "formation_energy_eV_per_atom": -0.664, "structure_is_from": "the Materials Project"}], "energy_above_that_mixture_meV_per_atom": 30}, "notes_on_the_results": {"notes": ["Through its 6 O, Tl shares corners with 6 Ru. Through its 4 O, Ru shares corners with 3 Tl. That count leaves out Rb.", "The band gap is direct, at H.", "Without a U, the gap in r²SCAN of a compound with moments on an open d shell can be several times too narrow."]}, "run_times": {"relaxation_and_ground_state": ["The learned potential PET-MAD, first guess at the structure, which DFT may not use (14 atoms): 15 s on 4 vCPUs (Intel Xeon).", "Our DFT code, r²SCAN single point, 7 runs (14 atoms): from 6 s (36 k-points, light settings) to 26 s (144 k-points, spin-polarised) on 4 vCPUs, summing to 91 s.", "Our DFT code, r²SCAN single point, 6 runs (28 atoms, spin-polarised, light settings): from 4 s (18 k-points) to 11 s (32 k-points) on 16 vCPUs, summing to 35 s.", "Our DFT code, r²SCAN relaxation (14 atoms, 36 k-points, spin-polarised, 6 steps): 5 s on 16 vCPUs (AMD EPYC).", "Our DFT code, r²SCAN single point with band energies, 3 runs (14 atoms, 144 k-points, spin-polarised): from 8 s (bands at 16 k-points) to 19 s (bands at 9 k-points) on 16 vCPUs, summing to 39 s.", "Our DFT code, r²SCAN single point with band energies (14 atoms, 36 k-points, bands at 9 k-points, spin-polarised): 22 s on 4 vCPUs (Intel Xeon).", "Our DFT code, r²SCAN+SOC single point with band energies, 2 runs (14 atoms, 36 k-points): 15 s (bands at 9 k-points) and 16 s (with a search for the band edges over many further k-points) on 16 vCPUs.", "Together these used 38 vCPU-minutes."]}}